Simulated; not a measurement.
{"what": "the O 1s, Se 3d and Hf 4f XPS lines at a defect", "defect": "a dangling bond on O, backed by one Hf", "place": "1.3 Å into the amorphous HfO₂ from interface 1, monolayer WSe₂ under amorphous HfO₂", "stack": "amorphous HfO₂ on monolayer WSe₂", "series": ["XPS lines: the dangling bonds of one stack, in a stack of amorphous HfO₂ on monolayer WSe₂"], "model": "The clean cell has 210 atoms and is 13.2 × 11.4 Å in the plane. It repeats 6 Å of monolayer WSe₂ and 14 Å of amorphous HfO₂, with no vacuum. The periodic stack alternates unstrained monolayer WSe₂ with amorphous HfO₂, whose outermost O atoms are 12 Å apart, across van der Waals gaps. Two Se atoms have weak bonds, of 3.2 and 3.3 Å, to exposed Hf. The oxide's faces have 2.7 hydroxyl groups per nm². The oxide was melted and quenched alone, between flat walls, on the learned potential NEP89, and then annealed on the learned potential PET-MAD, while a restraint kept the film from polarising along the normal. This one was chosen from 8 that r²SCAN+rVV10 relaxed, by their energies, gaps, built-in fields and odd coordinations. r²SCAN+rVV10 aged it by keeping whichever of 126 local disturbances lowered it, and relaxed its atoms and its period. It is one model of many possible local structures.", "method": "XPS binding energies by ΔSCF in VASP 6.6.1, with plane waves to 420 eV and PAW potentials, in the screened hybrid HSE06, the meta-GGA r²SCAN and the GGA PBEsol, each self-consistent. A binding energy is the total energy with one core electron taken from one atom, less the ground state's, with the atoms held. The valence electrons relax about the hole. The hole is spherical and has no spin, and the other core electrons are frozen, so there are no multiplets, spin–orbit splittings, satellites or widths. The structures were relaxed beforehand in our DFT code's HSE06 with D3(BJ). The runs have the one k-point (¼, ¼, ¼). The electron leaves the cell, and the hole's periodic images are removed by this study's own solution of Komsa and Pasquarello's model, with the layers' calculated optical permittivities. That leaves a lone hole at its nearest interface, with the thick layer on each side going on for ever, and with any layer of under 8.5 Å between them as it is. No layer has free carriers. That model has 0.9 Å of vacuum on each side of the monolayer, which best fitted the calculated potential about holes in such stacks. The defect has the lowest form that a search found near its site, from starts that were built by rule or proposed by learned potentials. It's named as it was built, and its bonds show what it became. Only a few of the added and near atoms have a hole. Most near ones were picked for a bond to an added atom or for the largest change of their potential in our DFT code, so they aren't typical. Each charge has the spin that a search for lower electronic states found in our DFT code, and keeps it with the hole. Of the charges that stayed at the defect, those given are up to three that HSE06 has lowest as the Fermi level crosses the gap of monolayer WSe₂, with the one at its top, and the neutral one of a bare O vacancy. None under −4 was tried, and those over +4 only for some impurities and added protons. The defect's own images are removed by that model too, with static permittivities, and its cell is lined up with the clean stack at the far atoms. The PAW files are H, Hf_sv_GW, O, Se_GW and W_sv_GW. VASP's warning from BRMIX comes once, as a charged cell's run starts from neutral atoms' densities, and is harmless there. Where mixing didn't settle, a run went on by direct minimisation, and any error from FEXCP is that first try's.", "known_errors": "Against measurements, this study's HSE06 values (r²SCAN's at metals) were off on average by 0.32 eV (28.4%) in 55 shifts of atoms at interfaces or defects (with the right sign in 50 of the 51 of 0.3 eV or more), 0.33 eV (12.1%) in 16 shifts between layers (with the right sign in 16 of the 16 of 0.3 eV or more) and 0.42 eV (42% of a typical shift of 1 eV) in 38 lines counted from another element's or from a metal's Fermi level. Our marks are 25% with nine right signs in ten for each of the first two groups, and 0.5 eV for the third. By those, the first misses. Without GeO₂'s values, whose miss led us to change Ge's PAW file, the first group was 0.29 eV (26.6%) off, and the first misses. 49 more measured values have no calculated one. A measured peak's assignment to a bonding is itself often inferred, and some were measured on another shell, as Ga's and Ge's 3d. Of the shifts in the first two groups, O's 12 were 0.50 eV (32.1%) off. As a test of the frozen core, HSE06's shifts between gas molecules were set against all-electron ΔSCF in PySCF: O 1s was, on average over 15 shifts, 0.02 eV (1%) off; Se 3d was, in one shift, 0.06 eV (2%) too small; Hf 4f was, on average over 3 shifts, 0.29 eV (21%) too large. In r²SCAN, a cell of twice the area moved six shifts in three clean stacks by up to 0.04 eV (4% of a shift of 1 eV), and a 4 × 4 mesh of k-points by up to 0.01. A shift between two layers includes this model's interface dipole. Its error can only be judged from the band offsets, which have the functional's own error too. Over this study's defects the size checks average 0.02, 0.03 and 0.07 eV at charges 0, ±1 and ±2 (about 9, 3 and 6% of the initial-state changes), though far-reaching forms have none. At ±3 and ±4, where few have one, the correction for the defect's images averages 0.4 eV (25%). No higher charge has one, so those are the least sure. ", "notes": ["With the defect in charge +1, the whole sheet has slid along the film, as only so small a cell allows; the O has bonded to an atom of the sheet, so it's no dangling bond there; O195 lies 1.3 Å from its own site in the clean stack.", "No value is given where the hole pulls an empty level under the filled ones, and draws electrons into it, which sudden photoemission need not do. That is so in r²SCAN and PBEsol for O195 in charge +1."], "conventions": "A shift is positive where the binding energy is higher, and counts from a layer's mean line in the clean stack: O 1s and Hf 4f from that of the amorphous HfO₂ and Se 3d from that of the monolayer WSe₂. A mean line is that of the layer's regular inner atoms, with their mean initial state and the mean screening of up to three of them. A shift's initial-state part is that of the core's Kohn–Sham level in the ground state, and its final-state part is the rest, which comes from how the hole is screened. Each binding energy is calculated as a difference from the same line in a gas, and put on an absolute scale by the measured O 1s at 539.9 eV in H₂O (as given in Huang, J. Chem. Theory Comput., 20, 7990, 2024). A shift uses no measured value. The valence edge of monolayer WSe₂ is the lone sheet's, at the layer's middle in the clean stack, in each functional's own bands, and a crystal's includes spin–orbit coupling. Its distance from this cell's last filled level is our DFT code's, with r²SCAN's for PBEsol. A measurement from the Fermi level is higher by that level's height over the edge. An IAO charge is an atom's charge in our DFT code's intrinsic atomic orbitals, in HSE06, without the hole. Atoms keep their numbers in the clean stack. A depth counts from the plane that divides two layers, which an interface's own atoms can lie on either side of. Interface 1 is monolayer WSe₂ under amorphous HfO₂. Interface 2 is monolayer WSe₂ over amorphous HfO₂. Added atoms follow the last. A change is an atom's binding energy with the defect, less its own in the clean stack. Places in Å count from the defect's centre, with z across the layers. A size check is what a cell of twice the area, relaxed again, would add to a line's initial-state part, going by the potential at that atom in our DFT code's HSE06. The values don't include it.", "mean_lines_of_the_clean_stack": [{"line": "Se 3d", "layer": "monolayer WSe₂", "inner_atoms": 30, "of_which_a_hole_counts_in_the_mean": 1, "shift_eV": "the zero", "Se 3d binding energy from the valence edge of monolayer WSe₂, less that of gaseous H₂Se from the vacuum, eV": {"HSE06": -8.44, "r²SCAN": -8.36, "PBEsol": -8.11}, "standard_deviation_of_their_initial_state_shifts_in_PBEsol_eV": 0.1, "slope_of_the_layer's_initial_state_shifts_along_z_in_PBEsol_eV_per_nm": 0.05, "part of the line that is screening by the other layers, in the continuum model, eV": 0.13}, {"line": "Hf 4f", "layer": "amorphous HfO₂", "inner_atoms": 29, "of_which_a_hole_counts_in_the_mean": 3, "shift_eV": "the zero", "Hf 4f binding energy from the valence edge of monolayer WSe₂, less that of gaseous HfF₄ from the vacuum, eV": {"HSE06": -9.31, "r²SCAN": -9.08, "PBEsol": -8.93}, "standard_deviation_of_their_initial_state_shifts_in_PBEsol_eV": 0.28, "slope_of_the_layer's_initial_state_shifts_along_z_in_PBEsol_eV_per_nm": -0.06, "part of the line that is screening by the other layers, in the continuum model, eV": 0.0}, {"line": "O 1s", "layer": "amorphous HfO₂", "inner_atoms": 68, "of_which_a_hole_counts_in_the_mean": 3, "shift_eV": "the zero", "O 1s binding energy from the valence edge of monolayer WSe₂, eV": {"HSE06": 529.74, "r²SCAN": 529.91, "PBEsol": 530.18}, "standard_deviation_of_their_initial_state_shifts_in_PBEsol_eV": 0.26, "slope_of_the_layer's_initial_state_shifts_along_z_in_PBEsol_eV_per_nm": -0.06, "part of the line that is screening by the other layers, in the continuum model, eV": 0.0}], "the_same_atoms_in_the_clean_stack": [{"atom": "O195", "place": "1.2 Å into the amorphous HfO₂ from interface 1", "bonds_angstrom": {"H205": 0.969, "Hf51": 1.921}, "bond_angles_degrees": [131], "iao_charge": -0.76, "O 1s shift, eV": {"HSE06": -0.21, "r²SCAN": -0.13, "PBEsol": -0.2}, "parts_of_PBEsol's_shift_eV": {"initial_state": -0.76, "final_state": 0.56}}, {"atom": "Se15", "place": "1.6 Å into the monolayer WSe₂ from interface 1", "bonds_angstrom": {"W26": 2.519, "W1": 2.521, "W48": 2.526}, "bond_angles_degrees": [81, 81, 82], "iao_charge": -0.1, "Se 3d shift, eV": {"HSE06": -0.15, "r²SCAN": -0.14, "PBEsol": -0.13}, "parts_of_PBEsol's_shift_eV": {"initial_state": -0.12, "final_state": -0.01}}, {"atom": "Hf51", "place": "2.6 Å into the amorphous HfO₂ from interface 1", "bonds_angstrom": {"O195": 1.921, "O106": 2.089, "O174": 2.178, "O189": 2.19, "O140": 2.286, "O122": 2.363, "O126": 2.383, "O139": 2.75}, "iao_charge": 1.57, "Hf 4f shift, eV": {"HSE06": -0.2, "r²SCAN": -0.19, "PBEsol": -0.19}, "parts_of_PBEsol's_shift_eV": {"initial_state": -0.2, "final_state": 0.01}}], "with_the_defect": [{"charge": "+1", "net_spin_moment_mu_B": 0, "Fermi levels at which our DFT code's HSE06 has it lowest of the charges that stayed at the defect, in eV over the valence edge of monolayer WSe₂ where that layer comes nearest, in a gap of 1.75 eV": [0.0, 0.15], "place": "0.3 Å into the amorphous HfO₂ from interface 1", "new_bonds_angstrom": {"Se15–O195": 1.72, "Hf91–O163": 2.35}, "broken_bonds_angstrom": {"Hf62–O178": 3.06, "Hf80–O163": 2.9}, "atoms_with_a_hole": [{"atom": "O195", "which": "0.0 Å from the defect's centre", "place": "0.3 Å into the amorphous HfO₂ from interface 1", "bonds_angstrom": {"Se15": 1.722, "Hf51": 2.12}, "bond_angles_degrees": [155], "iao_charge": -0.78, "O 1s shift, eV": {"HSE06": 0.39}, "change_eV": {"HSE06": 0.61}, "size_check_eV": -0.02}, {"atom": "Se15", "which": "1.7 Å from the defect's centre", "place": "1.4 Å into the monolayer WSe₂ from interface 1", "bonds_angstrom": {"O195": 1.722, "W1": 2.494, "W48": 2.535, "W26": 2.541}, "iao_charge": 0.6, "Se 3d shift, eV": {"HSE06": 2.07, "r²SCAN": 1.99, "PBEsol": 1.83}, "parts_of_PBEsol's_shift_eV": {"initial_state": 1.95, "final_state": -0.12}, "change_eV": {"HSE06": 2.22, "r²SCAN": 2.13, "PBEsol": 1.96}, "parts_of_PBEsol's_change_eV": {"initial_state": 2.07, "final_state": -0.11}, "size_check_eV": 0.01}, {"atom": "Hf51", "which": "2.1 Å from the defect's centre", "place": "2.3 Å into the amorphous HfO₂ from interface 1", "bonds_angstrom": {"O106": 2.017, "O195": 2.12, "O174": 2.189, "O126": 2.226, "O140": 2.267, "O122": 2.293, "O189": 2.294}, "iao_charge": 1.64, "Hf 4f shift, eV": {"HSE06": 0.61, "r²SCAN": 0.57, "PBEsol": 0.53}, "parts_of_PBEsol's_shift_eV": {"initial_state": 0.79, "final_state": -0.26}, "change_eV": {"HSE06": 0.81, "r²SCAN": 0.76, "PBEsol": 0.72}, "parts_of_PBEsol's_change_eV": {"initial_state": 0.99, "final_state": -0.27}, "size_check_eV": 0.02}], "near_atoms_angstrom": {"O195": [0.0, 0.0, 0.0], "Se15": [0.1, -0.27, -1.7], "Hf51": [0.36, -0.43, 2.04], "O122": [2.49, -0.72, 1.25], "O174": [-1.64, -1.32, 2.04], "O106": [0.66, -2.39, 1.7], "O126": [1.64, 1.28, 2.69], "Se30": [-1.57, 2.55, -1.67], "Se2": [1.8, 2.54, -1.67], "Se46": [-3.25, -0.33, -1.68], "W1": [0.11, 1.64, -3.3], "O158": [0.54, 3.57, 0.95], "W48": [-1.58, -1.32, -3.28], "Se27": [3.5, -0.33, -1.69], "W26": [1.82, -1.3, -3.27], "Se43": [-1.57, -3.24, -1.66], "O189": [-0.47, 0.58, 3.93]}, "PBEsol's initial-state changes of the near atoms' lines, with no hole, eV": {"O195 1s": 1.8, "Se15 3d": 2.07, "Hf51 4f": 0.99, "O122 1s": 0.21, "O174 1s": 0.22, "O106 1s": 0.34, "O126 1s": 0.25, "Se30 3d": 0.27, "Se2 3d": 0.27, "Se46 3d": 0.28, "W1 4f": 0.28, "O158 1s": 0.01, "W48 4f": 0.34, "Se27 3d": 0.27, "W26 4f": 0.34, "Se43 3d": 0.26, "O189 1s": 0.01}}, {"charge": "−1", "net_spin_moment_mu_B": 0, "Fermi levels at which our DFT code's HSE06 has it lowest of the charges that stayed at the defect, in eV over the valence edge of monolayer WSe₂ where that layer comes nearest, in a gap of 1.75 eV": [0.15, 1.75], "place": "1.0 Å into the amorphous HfO₂ from interface 1", "new_bonds_angstrom": {"Hf64–O194": 2.8}, "broken_bonds_angstrom": {"Hf80–O194": 3.01}, "atoms_with_a_hole": [{"atom": "O195", "which": "0.0 Å from the defect's centre", "place": "1.0 Å into the amorphous HfO₂ from interface 1", "bonds_angstrom": {"Hf51": 1.785}, "iao_charge": -0.74, "O 1s shift, eV": {"HSE06": -2.88, "r²SCAN": -2.75, "PBEsol": -2.64}, "parts_of_PBEsol's_shift_eV": {"initial_state": -2.35, "final_state": -0.29}, "change_eV": {"HSE06": -2.67, "r²SCAN": -2.62, "PBEsol": -2.44}, "parts_of_PBEsol's_change_eV": {"initial_state": -1.59, "final_state": -0.85}}, {"atom": "Se15", "which": "3.0 Å from the defect's centre", "place": "1.5 Å into the monolayer WSe₂ from interface 1", "bonds_angstrom": {"W1": 2.519, "W26": 2.524, "W48": 2.53}, "bond_angles_degrees": [81, 81, 81], "iao_charge": -0.06, "Se 3d shift, eV": {"HSE06": -0.32, "r²SCAN": -0.31, "PBEsol": -0.29}, "parts_of_PBEsol's_shift_eV": {"initial_state": -0.26, "final_state": -0.03}, "change_eV": {"HSE06": -0.17, "r²SCAN": -0.17, "PBEsol": -0.16}, "parts_of_PBEsol's_change_eV": {"initial_state": -0.15, "final_state": -0.01}}, {"atom": "Hf51", "which": "1.8 Å from the defect's centre", "place": "2.4 Å into the amorphous HfO₂ from interface 1", "bonds_angstrom": {"O195": 1.785, "O106": 2.161, "O174": 2.256, "O189": 2.297, "O122": 2.344, "O126": 2.392, "O140": 2.573}, "iao_charge": 1.44, "Hf 4f shift, eV": {"HSE06": -1.55, "r²SCAN": -1.47, "PBEsol": -1.37}, "parts_of_PBEsol's_shift_eV": {"initial_state": -1.42, "final_state": 0.05}, "change_eV": {"HSE06": -1.34, "r²SCAN": -1.28, "PBEsol": -1.18}, "parts_of_PBEsol's_change_eV": {"initial_state": -1.22, "final_state": 0.04}}], "near_atoms_angstrom": {"O195": [0.0, 0.0, 0.0], "Hf51": [0.46, -1.02, 1.39], "O174": [-1.48, -2.17, 1.38], "Se15": [0.22, -1.54, -2.56], "O126": [1.93, 0.64, 2.29], "O122": [2.66, -1.36, 0.66], "O158": [0.88, 2.98, 0.19], "Se30": [-1.42, 1.33, -2.56], "O106": [0.88, -3.11, 1.02], "O189": [-0.36, -0.22, 3.38], "Se2": [1.86, 1.32, -2.54], "Hf57": [2.22, 2.56, 1.53], "O110": [-1.69, 1.96, 2.79], "O107": [-2.38, 3.16, 0.31], "Hf55": [-0.66, 3.84, 1.08], "O197": [-3.53, 0.39, 2.19], "O140": [2.18, -1.77, 3.15]}, "PBEsol's initial-state changes of the near atoms' lines, with no hole, eV": {"O195 1s": -1.59, "Hf51 4f": -1.22, "O174 1s": -0.24, "Se15 3d": -0.15, "O126 1s": -0.15, "O122 1s": -0.19, "O158 1s": -0.38, "Se30 3d": -0.15, "O106 1s": -0.32, "O189 1s": -0.21, "Se2 3d": -0.15, "Hf57 4f": -0.12, "O110 1s": -0.15, "O107 1s": -0.18, "Hf55 4f": -0.2, "O197 1s": -0.15, "O140 1s": -0.35}}], "agreement_of_the_functionals_on_the_changes": {"margin": 0.1, "all methods": {"on_each_atom's_sign": {"agree": 5, "disagree": 0}, "on_each_pair's_order": {"agree": 10, "disagree": 0}}, "r²SCAN against HSE06": {"on_each_atom's_sign": {"agree": 5, "disagree": 0}, "on_each_pair's_order": {"agree": 10, "disagree": 0}, "mean_difference": -0.006, "mean_absolute_difference_as_percent_of_the_mean_size": 3.5, "mean_absolute_difference_in_changes_between_atoms_as_percent_of_their_mean_size": 3.4}, "PBEsol against HSE06": {"on_each_atom's_sign": {"agree": 5, "disagree": 0}, "on_each_pair's_order": {"agree": 10, "disagree": 0}, "mean_difference": 0.01, "mean_absolute_difference_as_percent_of_the_mean_size": 10.4, "mean_absolute_difference_in_changes_between_atoms_as_percent_of_their_mean_size": 10.3}}, "median minutes for one hole on 32 CPUs, with each functional starting from the last one's orbitals": {"PBEsol": 4.8, "r²SCAN": 5.9, "HSE06": 34.9}, "run_times": ["single points of the ground state in VASP, in PBEsol, then r²SCAN, then HSE06, 3 runs (209 to 210 atoms): 2,602 to 3,666 s each on 32 vCPUs (AMD EPYC).", "single points with a core hole in VASP, in PBEsol, then r²SCAN, then HSE06, 16 runs (209 to 210 atoms): 1,806 to 4,719 s each on 32 vCPUs (AMD EPYC, Intel Xeon).", "single points with a core hole in VASP, in PBEsol, then r²SCAN (209 atoms): 512 s on 32 vCPUs (AMD EPYC)."]}